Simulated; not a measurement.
{"formula": "ScHfZn2", "space_group": "P4/mmm", "property": "Bader charges", "method": {"name": "r²SCAN, with Bader's analysis of the density", "program": "our DFT code", "known_error": "In our tests on over 100 crystals, our DFT code's and VASP's mean charges of an element differed by 0.01 e in the median, and by about 0.3 e at most, in perchlorates, where our DFT code's match a calculation with all the electrons."}, "notes": ["A Bader charge is not an oxidation state: in a salt it's usually smaller, and in an alloy it also counts how the atoms share the space.", "Our own script averages the atoms' charges, and gives any maximum of the density on a bond between two like atoms of a non-metal or metalloid to those atoms.", "Electrons between the atoms, as in an electride, count as an atom's unless the density has a maximum there.", "The values leave out spin–orbit coupling."], "caution": "The crystal's structure or ground state is in some doubt; see the notes after the results.", "values": {"mean_charges_e": {"Sc": 1.43, "Hf": 1.07, "Zn": -1.25}, "mean_basin_volumes_Å3": {"Sc": 12.0, "Hf": 17.2, "Zn": 21.4}}, "structure": {"cell": {"a": 3.275, "c": 6.717}, "sites": [["Sc", "1a", 0, 0, 0], ["Hf", "1b", 0, 0, 0.5], ["Zn", "2h", 0.5, 0.5, 0.2498]], "relaxed_in": "r²SCAN", "starting_structure": "a calculated one from the Alexandria database"}, "ground_state": {"method": "r²SCAN", "program": "our DFT code", "energy_above_hull_meV_per_atom": 19, "magnetic_order": "ferromagnetic", "kind_of_order_is_decided_in_this_method": false}, "notes_on_the_results": {"notes": ["The remaining notes are on the crystal's structure and ground state.", "The magnetic order is undecided, since the lowest states are too close to rank with confidence. DFT often gives a metal weak moments that the real one lacks, so this one's may not be real."]}, "run_times": {"this_property": ["Our DFT code, r²SCAN single point with Bader charges (4 atoms, 2,744 k-points, spin-polarised): 95 s on 4 vCPUs (AMD EPYC)."]}}